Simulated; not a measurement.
{"title": "Dissociative adsorption, on bare Re(0001): SiH₂Cl₂ dissociates at its bond to Cl", "sort": "dissociative adsorption", "process": "Steps of this sort occur in chemical vapour and atomic layer deposition. These molecules and this surface are one of many combinations that were calculated for comparison, and need not be a working process.", "equation": "SiH₂Cl₂ → SiH₂Cl* + Cl*", "notation": "A star marks what is bound to the surface.", "surface": "bare Re(0001)", "molecules": ["SiH₂Cl₂, dichlorosilane (DCS)"], "series": [{"series": "on several surfaces: SiH₂Cl₂ dissociates at its bond to Cl", "what_changes": "the surface", "here": "bare Re(0001)"}], "method": {"slab": "The slab was cut from the bulk crystal, with 4 atomic layers. The lowest 2 are held at the bulk's places. The cell has r²SCAN+rVV10's own lattice constants. For this record DFT relaxed all but the 32 held atoms of the slab's 64 (Re₆₄), in a periodic cell of 11.01 by 11.01 Å at 120° (1.05 nm²) that is 25 Å high.", "dft": "Plane-wave PAW DFT in our DFT code, with a cutoff of 510 eV (around which the plane waves fade out), a 3×3 mesh of k-points centred on Γ, Gaussian smearing of 0.2 eV and a dipole correction. Each gas is one molecule in a box, at the same cutoff. Structures were converged on r²SCAN+rVV10's own forces, to 0.03 eV/Å unless a doubt says otherwise, by our optimiser, in which a learned potential only chooses the next point. Each energy is then a single point with a search for lower electronic states, magnetic ones included. The values in rev-vdW-DF2 and RPBE are such single points on r²SCAN+rVV10's structures, and not those methods' own minima or saddles. RPBE has no dispersion term, so can put a state that dispersion binds, as it does a large adsorbed molecule, far too high.", "search": "Paths were searched with the potential PET-MAD (PET-MAD-S 1.6, learned from r²SCAN without spin), with D3(BJ) added. From 6 choices of reacting atoms it relaxed 217 poses with the bonds half made, tried to climb from 43 of them to saddles, and drove the bonds from 20 other starts, and found 5 paths, repeats included. The choices were of these sorts: over one Re atom; with the molecule's Si brought to a Re atom bonded to nine Re, and its Cl to a Re atom bonded to nine Re; with only the ligand brought to a Re atom bonded to nine Re. A second learned potential made 159 further searches for saddles and relaxed 200 poses of the adsorbed gas. 7 of the lowest paths were then tried in DFT. The record gives one that runs downhill from the gas if there is one, and otherwise the lowest, preferring those without side reactions. Each saddle has a negative curvature in DFT, and was followed down on both sides. A lower path, or another reaction altogether, may exist. Any barrier between the gas and the path's start wasn't searched for in DFT.", "zero_point_terms": "They are harmonic, from the vibrations of 6 atoms at and around the reacting bonds, with all the others held. Each is for r²SCAN+rVV10's own states, and needn't suit a method whose value is between others.", "warnings": "The optimiser's points go through the program's interface for dynamics, which can warn of a trajectory's energy whenever the search jumps to an unrelated structure. A real change of electronic state at a given structure shows against its single point, and is then listed as a doubt."}, "known_errors": ["This sort of step missed our check against measurements. Against 10 barriers from the gas to the dissociation of H₂, CH₄ and NH₃ on elemental metals, derived from experiments, r²SCAN+rVV10 was off by 0.34 eV on average (55% of their mean size), and too low in 9. Of 24 differences over 0.3 eV between those cases, r²SCAN+rVV10 had the right sign in 24, and was off by 0.26 eV (35%) on average. Most of the references are for a rigid face, where ours relaxes. That of H₂ on Ru is on the way in from the gas, where ours is a later saddle. No precursor was checked.", "In 97 random steps of this kind, searched with one potential, a second search with twice the tries found a path more than 0.1 eV lower, or one with no barrier, in 16, where barriers averaged 0.9 eV. Three slower ones hadn't ended, and neither search can find a mechanism that wasn't among its routes.", "On our structures, mostly of non-metals, VASP's single points repeated 133 of r²SCAN+rVV10's barriers to 0.008 eV on average (1% of their mean size), and 159 reaction energies to 0.012 eV (1%). A finer k-mesh moved such values by under 0.01 eV on average (under 1%), and by 0.17 eV at most.", "Energies are electronic ones, extrapolated to no smearing, with no zero-point, thermal or entropy terms and no spin–orbit coupling. They hold for this slab and coverage, and the slab's size wasn't varied for this case."], "doubts": ["Some of these results are doubtful; see the notes after them."], "reacting_bonds": {"site_and_mechanism": "with only the ligand brought to a Re atom bonded to nine Re", "bonds_to_break": ["Si65–Cl68"], "pairs_that_the_search_drew_together": ["Cl68–Re53"]}, "outcome": "One saddle was found on the path.", "values": [{"quantity": "barrier", "definition": "The energy of the saddle less that of the path's start.", "eV": {"r²SCAN+rVV10": 0.37, "rev-vdW-DF2": 0.33, "RPBE": 0.36}, "agreement": "The slab's 2 methods with dispersion span 0.04 eV, or 11% of r²SCAN+rVV10's value.", "zero_point_term_to_add_eV": {"r²SCAN+rVV10": -0.02}}, {"quantity": "saddle's energy from the gas", "definition": "The energy of the saddle less that of the reactants apart. It's negative where the saddle lies below the gas's level.", "eV": {"r²SCAN+rVV10": -2.64, "rev-vdW-DF2": -2.21, "RPBE": -1.2}, "agreement": "The slab's 2 methods with dispersion agree on the sign, and span 0.43 eV, or 16% of r²SCAN+rVV10's value. RPBE, without dispersion, has the same sign as r²SCAN+rVV10.", "zero_point_term_to_add_eV": {"r²SCAN+rVV10": -0.06}}, {"quantity": "reverse barrier", "definition": "The energy of the saddle less that of the path's end.", "eV": {"r²SCAN+rVV10": 0.94, "rev-vdW-DF2": 0.84, "RPBE": 0.81}, "agreement": "The slab's 2 methods with dispersion span 0.10 eV, or 11% of r²SCAN+rVV10's value.", "zero_point_term_to_add_eV": {"r²SCAN+rVV10": -0.02}}, {"quantity": "adsorption energy", "definition": "The energy of the path's start less that of the reactants apart. It's negative where the gas binds, before it reacts. Only places near the reacting sites were searched.", "eV": {"r²SCAN+rVV10": -3.01, "rev-vdW-DF2": -2.54, "RPBE": -1.55}, "agreement": "The slab's 2 methods with dispersion agree on the sign, and span 0.47 eV, or 16% of r²SCAN+rVV10's value. RPBE, without dispersion, has the same sign as r²SCAN+rVV10.", "zero_point_term_to_add_eV": {"r²SCAN+rVV10": -0.04}}, {"quantity": "reaction energy", "definition": "The energy of the path's end less that of the reactants apart. It's negative where the step releases energy. The product is the minimum in which this path ends, and may not be the lowest.", "eV": {"r²SCAN+rVV10": -3.58, "rev-vdW-DF2": -3.05, "RPBE": -2.01}, "agreement": "The slab's 2 methods with dispersion agree on the sign, and span 0.53 eV, or 15% of r²SCAN+rVV10's value. RPBE, without dispersion, has the same sign as r²SCAN+rVV10.", "zero_point_term_to_add_eV": {"r²SCAN+rVV10": -0.04}}], "rate_constants": {"about": "log₁₀ of rates in s⁻¹ over one saddle at one site, by harmonic transition-state theory. Each takes its method's energies, and r²SCAN+rVV10's quantum vibrations of the atoms that the zero-point terms cover, with those under 50 cm⁻¹ raised to that. The spread is that of the methods with dispersion. It isn't the whole error, since tunnelling, other paths, anharmonic motion and the other atoms' entropy are left out. None is given where a barrier is too low for the theory, or from a molecule that the method binds by under 3kT. They haven't been checked against measurements, and aren't rates of growth or etching.", "tables": [{"of": "From the path's start over the saddle. The molecule can desorb instead, so this doesn't rank gases by how readily they react.", "rates": [{"celsius": 100, "log10_per_second": {"r²SCAN+rVV10": 8.2, "rev-vdW-DF2": 8.7, "RPBE": 8.3}, "spread_in_decades": 0.5}, {"celsius": 200, "log10_per_second": {"r²SCAN+rVV10": 9.3, "rev-vdW-DF2": 9.6, "RPBE": 9.3}, "spread_in_decades": 0.3}, {"celsius": 300, "log10_per_second": {"r²SCAN+rVV10": 9.9, "rev-vdW-DF2": 10.2, "RPBE": 10.0}, "spread_in_decades": 0.3}, {"celsius": 400, "log10_per_second": {"r²SCAN+rVV10": 10.4, "rev-vdW-DF2": 10.7, "RPBE": 10.5}, "spread_in_decades": 0.3}]}, {"of": "Backwards from the path's end over the saddle.", "rates": [{"celsius": 100, "log10_per_second": {"r²SCAN+rVV10": 0.6, "rev-vdW-DF2": 1.9, "RPBE": 2.3}, "spread_in_decades": 1.3}, {"celsius": 200, "log10_per_second": {"r²SCAN+rVV10": 3.3, "rev-vdW-DF2": 4.3, "RPBE": 4.6}, "spread_in_decades": 1.0}, {"celsius": 300, "log10_per_second": {"r²SCAN+rVV10": 5.0, "rev-vdW-DF2": 5.9, "RPBE": 6.1}, "spread_in_decades": 0.9}, {"celsius": 400, "log10_per_second": {"r²SCAN+rVV10": 6.2, "rev-vdW-DF2": 7.0, "RPBE": 7.2}, "spread_in_decades": 0.8}]}]}, "notes": ["A separate search over sites and conformers found no product of this equation alone that lies more than 0.05 eV below this path's."], "states": {"about": "All of these are r²SCAN+rVV10's, unless a key names another method. An atom's number is its place in the cell, and a bonded neighbour is any atom within about 1.3 times the sum of the covalent radii, which at a saddle can be a mere contact. Energies count from the surface before the step, with any arriving gas far away. An imaginary wavenumber is from DFT's curvature along a direction that the optimiser's model gave, so its size is a lower limit. Stiff vibrations are the harmonic ones above 1300 cm⁻¹, of the atoms around the reacting bonds alone. Where a molecule has no bound empty level, its LUMO is a state of its box. A d band's centre is taken from 10 eV below the Fermi level to 5 eV above. The dipole is the whole cell's, and is positive where its positive end is on top.", "in_order": [{"state": "the surface before the step", "is": "a minimum", "bonded_neighbours_Å": {"Re53": "9 Re at 2.62 to 2.75"}, "bader_charges_e": {"Re53": -0.08}, "work_function_eV": 5.12, "d_band_centres_from_the_fermi_level_eV": {"Re53": -0.62}, "dipole_e_Å": 0.11}, {"state": "the arriving gas", "is": "a molecule of SiH₂Cl₂", "lengths_Å": {"Si65–Cl68": 2.04}, "stiff_vibrations_per_cm": [2266, 2280], "bonded_neighbours_Å": {"Si65": "H67 1.47, H66 1.47, Cl68 2.04, Cl69 2.04", "Cl68": "Si65 2.04"}, "bader_charges_e": {"Si65": 2.91, "Cl68": -0.78}, "homo_lumo_gap_eV": {"r²SCAN+rVV10": 7.38}}, {"state": "the path's start", "is": "a minimum", "energy_eV": -3.01, "lengths_Å": {"Si65–Cl68": 2.16, "Cl68–Re53": 2.67}, "stiff_vibrations_per_cm": [1703, 1707], "bonded_neighbours_Å": {"Re53": "9 Re at 2.64 to 2.83, Cl68 2.67", "Si65": "H66 1.75, H67 1.75, Cl69 2.06, Cl68 2.16, Re54 2.43, Re49 2.43", "Cl68": "Si65 2.16, Re53 2.67"}, "bader_charges_e": {"Re53": 0.09, "Si65": 2.0, "Cl68": -0.72, "sum over the atoms from the gas": -0.43}, "work_function_eV": 5.08, "dipole_e_Å": 0.13, "other_bonds_since_the_reactants": "Re49–Si65, Re49–H66, Re54–Si65 and Re54–H67 formed"}, {"state": "the saddle", "is": "a saddle", "energy_eV": -2.64, "lengths_Å": {"Si65–Cl68": 2.81, "Cl68–Re53": 2.45}, "imaginary_wavenumber_per_cm": 190, "stiff_vibrations_per_cm": [1681, 1685], "bonded_neighbours_Å": {"Re53": "Cl68 2.45, 9 Re at 2.66 to 2.82", "Si65": "H66 1.74, H67 1.74, Cl69 2.03, Re54 2.37, Re49 2.37, Re50 2.84", "Cl68": "Re53 2.45"}, "bader_charges_e": {"Re53": 0.21, "Si65": 1.7, "Cl68": -0.59, "sum over the atoms from the gas": -0.58}, "work_function_eV": 5.16, "dipole_e_Å": 0.09, "other_bonds_since_the_reactants": "Re49–Si65, Re49–H66, Re50–Si65, Re54–Si65 and Re54–H67 formed"}, {"state": "the path's end", "is": "a minimum", "energy_eV": -3.58, "lengths_Å": {"Si65–Cl68": 4.81, "Cl68–Re53": 2.57}, "stiff_vibrations_per_cm": [1640, 1654], "bonded_neighbours_Å": {"Re53": "Cl68 2.57, 9 Re at 2.59 to 2.79", "Si65": "H67 1.74, H66 1.74, Cl69 2.04, Re50 2.44, Re54 2.45, Re49 2.45", "Cl68": "Re56 2.52, Re57 2.52, Re53 2.57"}, "bader_charges_e": {"Re53": 0.13, "Si65": 1.57, "Cl68": -0.55, "sum over the atoms from the gas": -0.77}, "work_function_eV": 5.01, "dipole_e_Å": 0.17, "other_bonds_since_the_reactants": "Re49–Si65, Re49–H66, Re50–Si65, Re54–Si65, Re54–H67, Re56–Cl68 and Re57–Cl68 formed"}]}, "structures": {"about": "Positions in Å of the reacting groups and the atoms that hold them, with the vacuum along +z. The slab is periodic in its plane, so two bonded atoms may be printed a cell apart. The minima and saddles are r²SCAN+rVV10's.", "the path's start": "Re49 1.33 0.75 12.69; Re50 -0.01 3.18 12.59; Re53 4.16 0.78 12.66; Re54 2.77 3.24 12.69; Re56 5.51 -1.60 12.60; Re57 6.89 0.79 12.60; Si65 2.23 1.89 14.63; H66 1.32 0.40 14.42; H67 3.07 3.42 14.42; Cl68 4.00 0.87 15.32; Cl69 1.24 2.46 16.34", "the saddle": "Re49 1.34 0.73 12.68; Re50 -0.02 3.19 12.64; Re53 4.15 0.78 12.68; Re54 2.79 3.24 12.68; Re56 5.50 -1.60 12.60; Re57 6.89 0.80 12.60; Si65 1.81 2.13 14.53; H66 1.40 0.45 14.43; H67 3.07 3.33 14.43; Cl68 4.18 0.75 15.13; Cl69 1.25 2.46 16.45", "the path's end": "Re49 1.39 0.74 12.70; Re50 -0.05 3.20 12.67; Re53 4.16 0.77 12.59; Re54 2.81 3.19 12.70; Re56 5.50 -1.59 12.67; Re57 6.88 0.80 12.67; Si65 1.35 2.40 14.50; H66 1.57 0.67 14.48; H67 2.95 3.07 14.48; Cl68 5.52 -0.01 14.63; Cl69 1.13 2.53 16.52"}, "notes_on_the_results": {"doubts": ["Another proposed path, which might be lower, came to nothing in DFT. It reacted in another way first."]}, "run_times": ["search for the step's paths with the learned potential PET-MAD and D3(BJ) (69 atoms): 924 s on 16 vCPUs (Intel Xeon).", "first guesses at the step's saddles with the learned potential PET-MAD and D3(BJ) (69 atoms): 249 s on 16 vCPUs (Intel Xeon).", "searches for saddles and their ends with a learned potential, and not DFT, 3 runs (69 atoms): 20 to 55 s each on one shared H100.", "turning groups about their bonds, with no energies: 3 s on 4 vCPUs (AMD EPYC).", "relaxations with a learned potential, and not DFT, 2 runs (69 atoms): 27 to 28 s each on one shared H100.", "checks of the proposed structures with the learned potential PET-MAD and D3(BJ), 2 runs (69 atoms): 20 to 106 s each on 8 vCPUs (AMD EPYC, Intel Xeon).", "r²SCAN+rVV10 relaxation in our DFT code, with the learned potential PET-MAD choosing the steps, 7 runs (64 to 69 atoms): 89 to 617 s each on 16 vCPUs (AMD EPYC, Intel Xeon).", "r²SCAN+rVV10 single point in our DFT code, with a search for lower electronic states, 10 runs (64 to 69 atoms): 429 to 1,608 s each on 16 vCPUs (AMD EPYC, AMD EPYC 9755, Intel Xeon).", "r²SCAN+rVV10 relaxation of a molecule in our DFT code, with the learned potential PET-MAD choosing the steps (5 atoms): 16 s on 8 vCPUs (AMD EPYC).", "r²SCAN+rVV10 single point of a molecule in our DFT code, with a search for lower electronic states (5 atoms): 19 s on 8 vCPUs (AMD EPYC).", "r²SCAN+rVV10 search for saddles and their ends in our DFT code, with the learned potential PET-MAD choosing the steps (69 atoms): 7,382 s on 16 vCPUs (Intel Xeon).", "search for the lowest product with the learned potential PET-MAD and D3(BJ) (69 atoms): 330 s on 16 vCPUs (AMD EPYC).", "rev-vdW-DF2 single point of a molecule in our DFT code, with a search for lower electronic states (5 atoms): 14 s on 8 vCPUs (AMD EPYC).", "RPBE single point of a molecule in our DFT code, with a search for lower electronic states (5 atoms): 9 s on 8 vCPUs (AMD EPYC).", "rev-vdW-DF2 single point in our DFT code, with a search for lower electronic states (64 atoms): 375 s on 16 vCPUs (Intel Xeon).", "RPBE single point in our DFT code, with a search for lower electronic states (64 atoms): 886 s on 16 vCPUs (Intel Xeon).", "rev-vdW-DF2 single points on 3 structures in our DFT code, with a search for lower electronic states (69 atoms): 807 s on 16 vCPUs (AMD EPYC).", "RPBE single points on 3 structures in our DFT code, with a search for lower electronic states (69 atoms): 873 s on 16 vCPUs (Intel Xeon).", "r²SCAN+rVV10 force constants by finite differences in our DFT code, 4 runs (64 to 69 atoms): 279 to 1,970 s each on 16 vCPUs (AMD EPYC, AMD EPYC 9755, Intel Xeon, Intel Xeon 6975P-C).", "r²SCAN+rVV10 force constants by finite differences in our DFT code (5 atoms): 112 s on 8 vCPUs (AMD EPYC)."]}